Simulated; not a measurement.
{"formula": "FeRhF6", "space_group": "R-3", "property": "magnetic ground state among collinear orders", "method": {"name": "r²SCAN+U (U = 2.5 eV on Fe)", "program": "dft", "known_error": "On oxides and halides with a U in our tests, it told rightly whether a magnet has a net moment or is an antiferromagnet in 158 of 184, missed measured ordered moments by 0.3 μB on average, and gave an order to 10 of 11 that really have none. Its competing phases and elements may have used one too. Put on one zero, their energies agreed within 0.13 meV per atom in nine of ten, but about one magnetic run in fifty ended in another state."}, "notes": ["The moments are spins alone, and a site's is that within a sphere whose radius is about 0.4 of its atom's shortest bond.", "In our tests on five chlorides and bromides, the gap in r²SCAN with a U was up to 1.5 eV too narrow. We have tested no fluoride, whose gap may be several eV too narrow."], "caution": "Some of these results are doubtful; see the notes after them.", "structure": {"cell": {"a": 4.967, "c": 13.601}, "sites": [["Fe", "3a", 0, 0, 0], ["Rh", "3b", 0, 0, 0.5], ["F", "18f", 0.0028, 0.3598, 0.7489]], "relaxed_in": "r²SCAN+U (U = 2.5 eV on Fe)", "starting_structure": "a calculated one from the Alexandria database"}, "values": {"magnetic_order": "ferromagnetic", "kind_of_order_is_decided_in_this_method": true, "net_moment_μB_per_formula_unit": 5.0, "magnetisation_T": 0.6, "site_moments_μB": {"Fe": 4.06, "Rh": 0.08, "F": 0.08}, "list_of_orders": [{"order": "parallel spins", "energy_meV_per_magnetic_atom": 0}, {"order": "spins opposed in 1/3 of the Fe–Fe pairs at 4.97 Å and 1/6 at 5.36 Å", "energy_meV_per_magnetic_atom": 2.3}, {"order": "spins opposed in 2/3 of the Fe–Fe pairs at 4.97 Å and 2/3 at 5.36 Å", "energy_meV_per_magnetic_atom": 3.7}, {"order": "spins opposed in 2/3 of the Fe–Fe pairs at 4.97 Å and 1/3 at 5.36 Å", "energy_meV_per_magnetic_atom": 4.6}]}, "ground_state": {"method": "r²SCAN+U", "program": "dft", "energy_above_hull_meV_per_atom": 22}, "notes_on_the_results": {"notes": ["By their coarse meshes of k-points, the list's energies can be several meV off.", "This is the lowest state found from six collinear starts. The list's distances and energies, per Fe, are from rougher runs with fewer k-points, on the structure relaxed from parallel spins. With the full k-points, and relaxed only where that promised a gain, the best other state of short period lies 3.7 meV per Fe higher. An order that turns over less often, as with two layers up and two down, lies closer to parallel spins, at +2.3 meV per Fe with the full k-points, but isn't counted as the best other state. The list leaves out further states, from +5.5 up."]}}